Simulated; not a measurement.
{"formula": "SrFeF5", "space_group": "Immm", "property": "band gap", "method": {"name": "HSE06, without phonons or spin–orbit coupling", "program": "dft", "known_error": "In our tests on 44 magnetic insulators of 3d metals, HSE06 missed the measured gap, mostly an edge of absorption, by 0.7 eV on average, and was usually too wide."}, "notes": ["Whether the gap is direct is judged in the zone of the magnetic cell, which is twice as large as the crystal's primitive cell and folds its bands.", "Excitations within a partly filled d shell can absorb light far below this gap.", "The remaining notes are on the crystal's structure and ground state.", "r²SCAN+U can choose the wrong magnetic order, or give one to a crystal that really has none."], "structure": {"cell": {"a": 3.977, "b": 6.771, "c": 8.512}, "sites": [["Sr", "2a", 0, 0, 0], ["Fe", "2c", 0.5, 0.5, 0], ["F", "2d", 0.5, 0, 0.5], ["F", "4h", 0, 0.2882, 0.5], ["F", "4i", 0, 0, 0.2782]], "relaxed_in": "r²SCAN+U (U = 2.5 eV on Fe)", "starting_structure": "a calculated one from the Open Quantum Materials Database"}, "values": {"band_gap_eV": 5.0, "gap_type": "direct", "least_direct_gap_eV": 5.0, "sizes_of_the_largest_moments_within_atomic_spheres_μB": {"Fe": 4.09, "F": 0.11}}, "ground_state": {"method": "r²SCAN+U", "program": "dft", "energy_above_hull_meV_per_atom": 45, "band_gap_eV": 3.68, "magnetic_order": "antiferromagnetic"}, "notes_on_the_results": {"notes": ["The remaining notes are on the crystal's structure and ground state.", "The crystal's relaxation began in space group P-1 with 7 atoms in the primitive cell, and ended within 0.03 Å of the higher symmetry of space group Immm.", "The crystal lies 45 meV per atom above another structure of this formula, a measured one (COD 1525539) in space group P2_1/c."]}, "run_times": {"this_property": ["HSE06 single point with band energies (14 atoms, 36 k-points, bands at 8 k-points, spin-polarised): 38 s on 16 vCPUs (Intel Xeon)."]}}